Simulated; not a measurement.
{"formula": "SrZn2F6", "space_group": "P-31m", "property": "shifts of the vibrations at Γ with pressure", "method": {"name": "harmonic modes at Γ, from force constants by perturbation theory in r²SCAN, in cells with 2% less and more volume, with the shape and atoms relaxed", "program": "The DFT code, with our own scripts for the modes and their slopes", "known_error": "In our tests on 14 insulators without moments, half of 62 measured slopes, all under 10 cm⁻¹ per GPa, were met within 0.4, and nine in ten within 1.1."}, "notes": ["A Grüneisen parameter is −d ln ν/d ln V, and a slope is that times the frequency over the bulk modulus, both at zero pressure and 0 K.", "In our tests, two codes' Grüneisen parameters differed by up to 0.15 for lines above 170 cm⁻¹, and mostly by up to 0.4 for those from 90 to 150, and none under 90 was compared. For a line near 90 cm⁻¹ that pressure softens fast, they were −5.9 and −4.4.", "Polar modes are taken at their transverse frequencies.", "The remaining notes are on the crystal's structure and ground state.", "The gap of a halide in r²SCAN is typically 25 to 35% too narrow, by our tests."], "values": {"highest_mode_slope_cm-1_per_GPa": 7.4, "highest_mode_gruneisen_parameter": 1.21, "least_gruneisen_parameter_of_modes_from_50_cm-1": -4.5, "modes": [{"frequency_cm-1": 92, "symmetry": "A2u", "allowed_in": "infrared", "gruneisen_parameter": -4.5, "slope_cm-1_per_GPa": -5.6, "kinetic_energy_and_motion": "F 66%, Sr 34%"}, {"frequency_cm-1": 115, "symmetry": "A2g", "allowed_in": "neither Raman nor infrared", "gruneisen_parameter": -0.6, "slope_cm-1_per_GPa": -0.9, "kinetic_energy_and_motion": "Zn 90%"}, {"frequency_cm-1": 126, "symmetry": "Eg", "allowed_in": "Raman", "gruneisen_parameter": -0.7, "slope_cm-1_per_GPa": -1.2, "kinetic_energy_and_motion": "F 94%"}, {"frequency_cm-1": 133, "symmetry": "Eu", "allowed_in": "infrared", "gruneisen_parameter": 1.2, "slope_cm-1_per_GPa": 2.1, "kinetic_energy_and_motion": "Sr 59%, F 36%"}, {"frequency_cm-1": 173, "symmetry": "Eu", "allowed_in": "infrared", "gruneisen_parameter": -0.23, "slope_cm-1_per_GPa": -0.6, "kinetic_energy_and_motion": "F 58%, Zn 31%"}, {"frequency_cm-1": 203, "symmetry": "A1g", "allowed_in": "Raman", "gruneisen_parameter": 0.0, "slope_cm-1_per_GPa": 0.0, "kinetic_energy_and_motion": "F 100%"}, {"frequency_cm-1": 228, "symmetry": "Eg", "allowed_in": "Raman", "gruneisen_parameter": 0.81, "slope_cm-1_per_GPa": 2.5, "kinetic_energy_and_motion": "Zn 84%, F 16%"}, {"frequency_cm-1": 229, "symmetry": "A2u", "allowed_in": "infrared", "gruneisen_parameter": 1.67, "slope_cm-1_per_GPa": 5.2, "kinetic_energy_and_motion": "Sr 39%, F 32%, Zn 29%"}, {"frequency_cm-1": 252, "symmetry": "Eg", "allowed_in": "Raman", "gruneisen_parameter": 1.52, "slope_cm-1_per_GPa": 5.2, "kinetic_energy_and_motion": "F 99%; stretches Zn–F"}, {"frequency_cm-1": 301, "symmetry": "Eu", "allowed_in": "infrared", "gruneisen_parameter": 2.16, "slope_cm-1_per_GPa": 8.8, "kinetic_energy_and_motion": "F 96%; stretches Zn–F"}, {"frequency_cm-1": 320, "symmetry": "Eu", "allowed_in": "infrared", "gruneisen_parameter": 1.53, "slope_cm-1_per_GPa": 6.6, "kinetic_energy_and_motion": "F 76%, Zn 24%; stretches Zn–F"}, {"frequency_cm-1": 343, "symmetry": "A2u", "allowed_in": "infrared", "gruneisen_parameter": 1.65, "slope_cm-1_per_GPa": 7.6, "kinetic_energy_and_motion": "F 68%, Zn 31%; stretches Zn–F"}, {"frequency_cm-1": 351, "symmetry": "A2g", "allowed_in": "neither Raman nor infrared", "gruneisen_parameter": 1.54, "slope_cm-1_per_GPa": 7.3, "kinetic_energy_and_motion": "F 90%; stretches Zn–F"}, {"frequency_cm-1": 409, "symmetry": "Eg", "allowed_in": "Raman", "gruneisen_parameter": 1.54, "slope_cm-1_per_GPa": 8.5, "kinetic_energy_and_motion": "F 90%; stretches Zn–F"}, {"frequency_cm-1": 415, "symmetry": "A1u", "allowed_in": "neither Raman nor infrared", "gruneisen_parameter": 0.93, "slope_cm-1_per_GPa": 5.2, "kinetic_energy_and_motion": "F 100%; stretches Zn–F"}, {"frequency_cm-1": 450, "symmetry": "A1g", "allowed_in": "Raman", "gruneisen_parameter": 1.21, "slope_cm-1_per_GPa": 7.4, "kinetic_energy_and_motion": "F 100%; stretches Zn–F"}], "bulk_modulus_GPa": 74, "percent_change_of_axes_for_1_percent_of_volume": {"a": 0.23, "c": 0.55}}, "structure": {"cell": {"a": 5.308, "c": 5.215}, "sites": [["Sr", "1a", 0, 0, 0], ["Zn", "2d", "1/3", "2/3", 0.5], ["F", "6k", 0.3648, 0, 0.2853]], "relaxed_in": "r²SCAN", "starting_structure": "a calculated one from the Alexandria database"}, "ground_state": {"method": "r²SCAN", "program": "dft", "energy_above_hull_meV_per_atom": 13, "magnetic_order": "none"}, "notes_on_the_results": {"notes": ["A separate calculation of its harmonic spectrum, by frozen waves, found no imaginary mode at its own wavevectors."]}, "run_times": {"this_property": ["r²SCAN relaxation in a fixed cell, 7 runs (9 atoms, 7×7×7 k-mesh): from 5 s to 11 s (both of those: 4 steps) on 16 vCPUs (AMD EPYC), summing to 49 s.", "r²SCAN DFPT Γ-point phonons with their ground state, 3 runs (9 atoms, 81 k-points): 12 to 23 s each on 16 vCPUs (Intel Xeon), summing to 49 s.", "Together these used 26 vCPU-minutes."]}}